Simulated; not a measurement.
{"formula": "Er(IO3)3", "space_group": "P2_1/c", "property": "orbital make-up of the electronic states", "method": {"name": "r²SCAN, with Löwdin's projections of the states", "program": "our DFT code", "known_error": "In our tests on 61 crystals, our DFT code and VASP agreed within 0.05 eV on a centre and 1 point on a share nine times in ten, but another choice of orbitals often changes a share by 10 to 60% of itself, and typically moves a centre by 0.1 eV, or by 0.3 for an early metal's d and 0.7 for a metal's p."}, "notes": ["Our DFT code projects the states on free atoms' orbitals, made orthogonal by Löwdin's method, and our own script averages over energy, so counts and shares are approximate.", "A shell's centre is the mean energy of the middle 80% of its filled states, over all its element's atoms, and its marks are the means around their 10% and 90% points. Its count includes its share of the bonds, so a formally empty shell has one too.", "What a shell has below the lowest energy that is counted, as in the 2s bands of N, O and F, is left out, so its count can be short.", "Energies are from the valence-band top, and states are counted down to −12 eV. A shell may have gaps between its marks, so its centre is a mean and needn't be a level. Weight in a distant band can pull a mark far out, and the centre too.", "The shares of the highest filled and the lowest empty state are means over any states that are degenerate with them. Those within 0.3 eV can differ, since a flatter band nearby can outweigh that state.", "The rest of the states lies in shells that aren't named, such as most elements' outer s, or in no orbital, as between the atoms. Most metals' empty p shells aren't projected on, so their neighbours' counts and shares take in part of that weight.", "The d shell of Er is wide enough to take in part of the neighbours' states, so its weight in the filled states can be too high.", "These states are calculated without spin–orbit coupling, which would split I 5p.", "The remaining notes are on the crystal's structure and ground state.", "Er is calculated as trivalent, with its 4f electrons held in the core, so their moment and levels are left out. Its PAW file is pslibrary's, regenerated with an added f projector that was set by agreement with VASP.", "The gap in r²SCAN is usually too narrow, but the 4f levels that are left out, above all Pr's and Tb's, can really lie inside a wide gap, and make the real one narrower still.", "The ground state's values with spin–orbit coupling are our DFT code's without it, plus the changes that VASP finds in r²SCAN, since our DFT code can't add it with our PAW files that hold 4f electrons in the core."], "structure": {"cell": {"a": 8.684, "b": 6.087, "c": 16.434, "beta": 114.73}, "sites": [["Er", "4e", 0.1486, 0.2203, 0.1072], ["I", "4e", 0.0757, 0.197, 0.358], ["I", "4e", 0.3523, 0.6511, 0.5198], ["I", "4e", 0.4173, 0.5933, 0.8014], ["O", "4e", 0.061, 0.0421, 0.6852], ["O", "4e", 0.0914, 0.5955, 0.6691], ["O", "4e", 0.1237, 0.144, 0.4738], ["O", "4e", 0.123, 0.6482, 0.4828], ["O", "4e", 0.3439, 0.179, 0.2569], ["O", "4e", 0.3441, 0.5802, 0.8898], ["O", "4e", 0.349, 0.0571, 0.9382], ["O", "4e", 0.3618, 0.0125, 0.637], ["O", "4e", 0.3822, 0.0274, 0.1146]], "relaxed_in": "r²SCAN", "starting_structure": "a calculated one from the Materials Project"}, "values": {"filled_shells": {"Er 5d": {"electrons_per_atom": 1.2, "centre_eV": -3.2, "lower_mark_eV": -6.7, "upper_mark_eV": -1.0}, "I 5p": {"electrons_per_atom": 2.2, "centre_eV": -4.9, "lower_mark_eV": -6.9, "upper_mark_eV": -2.1}, "O 2p": {"electrons_per_atom": 4.9, "centre_eV": -2.13, "lower_mark_eV": -5.4, "upper_mark_eV": -0.5}}, "shares_within_0.3_eV_of_the_valence_band_top_percent": {"O 2p": 86, "I 5p": 5, "Er 5d": 1, "the rest": 8}, "shares_within_0.3_eV_of_the_conduction_band_bottom_percent": {"I 5p": 54, "O 2p": 27, "Er 5d": 5, "the rest": 15}, "shares_of_the_highest_filled_state_percent": {"O 2p": 87, "I 5p": 6, "the rest": 7}, "shares_of_the_lowest_empty_state_percent": {"I 5p": 53, "O 2p": 25, "Er 5d": 6, "the rest": 16}}, "ground_state": {"method": "r²SCAN", "program": "our DFT code", "energy_above_hull_meV_per_atom": 0, "magnetic_order_without_4f_moments": "none"}, "run_times": {"this_property": ["Our DFT code, r²SCAN single point with density of states (52 atoms, 36 k-points, 252-point k-mesh for the density of states): 4.8 min on 16 vCPUs (AMD EPYC)."]}}